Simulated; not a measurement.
{"formula": "BaLaCuO4", "space_group": "I4mm", "property": "lattice thermal conductivity", "of": {"temperature_K": 300}, "method": {"name": "the phonons' Boltzmann equation with three-phonon, four-phonon and isotope scattering but none by spins, and wave-like tunnelling between branches, on forces from r²SCAN", "program": "The DFT code, phono3py 4.13 and FourPhonon 1.3, with our own scripts for the force constants", "known_error": "In our test of r²SCAN near 300 K on 7 crystals with such strongly damped phonons, it was typically a factor of 1.4 from the measured value, and mostly too low. None of those was a metal or a magnet, or held hydrogen."}, "notes": ["The crystal is taken as perfectly ordered, and any mixing of its elements on one kind of site, as in a solid solution, would usually lower the conductivity, and greatly if their masses differ widely.", "The conductivity is a mean over directions, for the perfect lattice as it is at 0 K, whether or not that survives to this temperature.", "The strongest bonds set the cubic forces' share, which says little of a loosely held atom.", "The carriers' medians are weighted by the heat that each mode carries, and that of the free path needn't be the product of the other two. These medians follow whichever modes still carry the heat, so more scattering can raise them.", "Branches are counted from the lowest at each wavevector.", "The phonons' mesh has 1,690 wavevectors, and a listed mode's share of the heat is that of all its equivalent wavevectors together. The modes nearest Γ also stand for the longer waves that the mesh misses, so their shares, and those of the lowest frequencies, depend on the mesh. The four-phonon rates are sampled at random, so the lifetime and share of a mode that is scattered mostly that way can be far off.", "Tunnelling between branches is in the conductivity, and is left out of the shares of the heat and of the medians.", "The heat capacity and the diffusivity too are the vibrations' alone.", "Wavevectors q are in the reciprocal axes of the conventional cell.", "The remaining notes are on the crystal's structure and ground state.", "r²SCAN can choose the wrong magnetic order, or give one to a crystal that really has none."], "caution": "Some of these results are doubtful; see the notes after them.", "structure": {"cell": {"a": 3.907, "c": 12.874}, "sites": [["Ba", "2a", 0, 0, 0], ["La", "2a", 0, 0, 0.28], ["Cu", "2a", 0, 0, 0.6445], ["O", "2a", 0, 0, 0.4661], ["O", "2a", 0, 0, 0.8003], ["O", "4b", 0, 0.5, 0.1536]], "relaxed_in": "r²SCAN", "starting_structure": "a calculated one from the Alexandria database"}, "values": {"conductivity_W_per_m_K": 3.3, "conductivity_by_axis_W_per_m_K": {"a": 3.5, "b": 3.5, "c": 2.8}, "isotopically_pure_conductivity_W_per_m_K": 3.3, "conductivity_in_100_nm_grains_W_per_m_K": 2.3, "conductivity_by_axis_within_one_100_nm_grain_W_per_m_K": {"a": 2.6, "b": 2.6, "c": 1.7}, "frequency_below_which_heat_is_carried_in_100_nm_grains_cm-1": {"50%": 72, "90%": 295}, "percent_of_heat_by_the_lowest_three_branches_in_100_nm_grains": 67, "lattice_thermal_diffusivity_mm2_per_s": 1.3, "isochoric_heat_capacity_MJ_per_m3_K": 2.53, "heat_carriers": {"median_free_path_nm": 31, "median_speed_km_per_s": 2.9, "median_lifetime_ps": 8.9, "percent_of_heat_capacity_that_carries_half_the_heat": 0.53}, "frequency_below_which_heat_is_carried_cm-1": {"50%": 51, "90%": 253}, "percent_of_heat_by_frequency_cm-1": {"0 to 50": 49, "50 to 100": 27, "100 to 150": 10, "150 to 200": 2, "200 to 250": 1, "250 to 300": 4, "300 to 350": 2, "over 350": 5}, "percent_of_heat_by_branch": {"1": 20, "2": 38, "3": 19, "4": 3, "5": 6, "6": 1, "7 to 21": 13}, "modes_that_carry_the_most_heat": [{"branch": 1, "at": "q = (1/13, 0, 0)", "equivalent_wavevectors": 4, "frequency_cm-1": 20, "speed_km_per_s": 3.0, "lifetime_ps": 68, "percent_of_heat": 4.3}, {"branch": 1, "at": "q = (0, 0, 1/5)", "equivalent_wavevectors": 2, "frequency_cm-1": 16, "speed_km_per_s": 3.0, "lifetime_ps": 190, "percent_of_heat": 4.2}, {"branch": 2, "at": "q = (0, 0, 1/5)", "equivalent_wavevectors": 2, "frequency_cm-1": 16, "speed_km_per_s": 3.0, "lifetime_ps": 190, "percent_of_heat": 4.2}, {"branch": 3, "at": "q = (1/13, 0, 0)", "equivalent_wavevectors": 4, "frequency_cm-1": 38, "speed_km_per_s": 5.7, "lifetime_ps": 17, "percent_of_heat": 3.9}, {"branch": 2, "at": "q = (1/13, 0, 1/5)", "equivalent_wavevectors": 8, "frequency_cm-1": 26, "speed_km_per_s": 3.0, "lifetime_ps": 35, "percent_of_heat": 3.4}, {"branch": 3, "at": "q = (1/13, 0, 1/5)", "equivalent_wavevectors": 8, "frequency_cm-1": 47, "speed_km_per_s": 5.6, "lifetime_ps": 9.9, "percent_of_heat": 3.2}, {"branch": 2, "at": "q = (1/13, 1/13, 1/5)", "equivalent_wavevectors": 8, "frequency_cm-1": 35, "speed_km_per_s": 3.2, "lifetime_ps": 30, "percent_of_heat": 3.0}, {"branch": 2, "at": "q = (1/13, 0, 0)", "equivalent_wavevectors": 4, "frequency_cm-1": 21, "speed_km_per_s": 3.1, "lifetime_ps": 41, "percent_of_heat": 2.6}], "heat_capacity_weighted_anharmonic_linewidth_percent_of_frequency": 4.2, "cubic_forces_at_classical_thermal_displacements_percent_of_harmonic": 15, "four_phonon_percent_of_heat_carrying_phonons_scattering": 18, "tunnelling_percent_of_conductivity": 9}, "ground_state": {"method": "r²SCAN", "program": "dft", "energy_above_hull_meV_per_atom": 21, "magnetic_order": "antiferromagnetic"}, "notes_on_the_results": {"notes": ["The force constants were fitted to the forces in 72 randomly displaced supercells, without the long-range forces of Born charges, which couldn't be calculated.", "The forces are those of the antiferromagnetic state that was calculated, at 0 K. Its spins then have less symmetry than the crystal, so the fit averages the force constants over their domains, and misses the harmonic forces by 1.4%. Heat that the spins carry is left out, and so is their scattering of phonons. That scattering would lower the lattice's part, above all where the spins are disordered. In our test at 300 K, MnF₂, MnO and MnTe, and NiO and Fe₂O₃ with a U, came out at 0.7 to 1.4 times their measured conductivities, but Cr₂O₃ at 3.4 times.", "The conductivity would be 24% higher without four-phonon scattering, and 1% lower in the relaxation-time approximation.", "Our own correction for the longest sound waves, which phono3py's mesh samples poorly, gives 13% of the conductivity.", "The grains' walls are taken to scatter every phonon. The conductivity in grains includes 0.29 W/(m K) of tunnelling, which was calculated again with the walls' scattering added to the modes' widths. The values by axis within one grain include tunnelling.", "Tunnelling isn't calculated again for the mean values without four-phonon scattering and with one isotope of each element, but is held at 0.28 W/(m K).", "By the fitted force constants, the lowest optical mode at Γ is 101 cm⁻¹, moving the atoms mostly perpendicular to c, with 54% of its kinetic energy on La and 44% on Ba; and the lowest mode of the waves that double the cell, at the zone-boundary point q = (0, 0, 1), is 66 cm⁻¹, moving the atoms mostly perpendicular to c, with 35% of its kinetic energy on Ba, 33% on La, 18% on Cu and 14% on O. A mode can be low because its atoms are heavy, so these shares needn't show which atom is held most loosely.", "At 300 K its phonons are strongly damped. Heat then also shifts their frequencies, which is left out, and can change the value by a third or more.", "A separate calculation of its harmonic spectrum, by frozen waves, found no imaginary mode at its own wavevectors.", "The remaining notes are on the crystal's structure and ground state.", "Without a U, the gap in r²SCAN of a compound with moments on an open d shell can be several times too narrow."]}, "run_times": {"this_property": ["Drawing of randomly displaced supercells: 1 s on 4 vCPUs (AMD EPYC).", "r²SCAN single point, 76 runs (spin-polarised): from 16 s (42 atoms, 12 k-points) to 59 s (70 atoms, 16 k-points) on 16 vCPUs, summing to 38 min.", "PBEsol+U single point, 9 runs (14 atoms, spin-polarised): from 11 s to 24 s (both of those: 48 k-points) on 4 vCPUs (AMD EPYC), summing to 2.7 min.", "PBEsol+U single point (14 atoms, 504 k-points, spin-polarised): 21 s on 16 vCPUs (AMD EPYC).", "PBEsol+U search for the lowest filling of the orbitals, 2 runs (14 atoms, 3×3×3 k-mesh, spin-polarised, light settings): 10 to 25 s each on 4 vCPUs (AMD EPYC).", "PBEsol+U relaxation (14 atoms, 120 k-points, spin-polarised, 7 steps): 19 s on 16 vCPUs (AMD EPYC).", "PBEsol+U single point with band energies, 2 runs (14 atoms, 504 k-points, spin-polarised): 28 s (bands at 19 k-points) and 29 s (bands at 135 k-points) on 16 vCPUs (AMD EPYC).", "phono3py and FourPhonon, phonon Boltzmann transport with three-phonon scattering and randomly sampled four-phonon processes, after a fit of force constants to given forces (7 atoms, 1,690 three-phonon q-points): 4.5 min on 16 vCPUs (AMD EPYC).", "Together these used 12 vCPU-hours."]}}